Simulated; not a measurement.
{"material": "amorphous SiO₂", "defect": "Nb in place of Si", "method": "These results are calculated by density functional theory, in the hybrid HSE06 unless a key names another functional. The film is modelled by 6 periodic cells, with no surface, which were chosen from 12 for a low energy, a wide gap and few dangling bonds. First the learned potential PET-MAD-S 1.6 quenched them from the melt at about 80 K/ps, with springs to keep hot anions from pairing. r²SCAN then aged each by keeping whichever of over 100 local disturbances lowered it, and r²SCAN+rVV10 relaxed it to zero stress. Plain r²SCAN then relaxed its atoms once more. Each site is a random Si atom of a cell. The film only relaxes about the defect, and isn't melted or annealed with it, so an impurity that was there during growth may be bonded otherwise. Our plane-wave PAW DFT code relaxed each charge at fixed volume and spin, first in r²SCAN (500 eV) from distorted starts and from the neighbouring charges' structures, and then in HSE06 (450 eV) from the best of those, at the k-point (¼, ¼, ¼), with Γ too for the band edges. Spin–orbit coupling and zero-point motion are left out. Charged cells have Kumagai and Oba's correction, and vertical levels that of Gake et al., both in our own code, with the film's dielectric constants from perturbation theory in r²SCAN, at Γ in one to three of its cells.", "known_error": "In our tests, mostly on vacancies, H and main-group guests in oxides and nitrides, a site's thermodynamic level in HSE06 moved by 0.05 eV in VASP at the same structures (root mean square), by 0.2 in a cell four times as large, and by 0.2 with 60% more starts, which moved a mean of six sites by 0.1. Most hardly moved, and a few by 1 eV or more. Those starts moved HSE06's vertical levels by 0.4 eV, and formation energies in both HSE06 and r²SCAN by 0.2, apart from two sites in Si₃N₄. Where we compared them, HSE06's gaps of such cells lay from about 1.5 eV under measured ones (SiO₂ and AlN) to about 1 over (Nb₂O₅), so whether a level near an edge is in a real film's gap isn't settled.", "check_against_measurements": "In HSE06, eleven vertical levels in amorphous oxides were 0.9 eV from measured absorption, photoemission and detrapping energies (root mean square), which misses our bar of 0.6, though an absorption also has the attraction that these leave out. The error in a change was 1.2 eV, against 2.1 for predicting none. HSE06's thermodynamic levels in two silicate glasses failed against redox potentials in melts: under 80% of pairs were in order, and changes were worse than predicting none. A melt compensates each charge and these cells don't, and the errors follow the defect's charge, by about 1 eV for each unit.", "warnings": ["Some of these results are doubtful; see the notes after them."], "definitions": "A level is the Fermi level at which two relaxed charges are equal in energy, whatever barrier lies between them. A vertical level keeps the atoms of its first charge, and has no attraction between electron and hole. Each method's edges are its own highest filled and lowest empty levels of the same cell with nothing added. They can be tail states, and they and the film's own traps can lie on the miscoordinated atoms that a fast quench leaves. U is the level at which a charge gains an electron less that at which it loses one. It is given only at sites where every carrier is on or beside the defect, and the spin on the Nb changes in both steps with no bond between anions made or broken, so its mean needn't be the difference of the mean levels. A carrier counts as spread if under about half of it lies in a sphere of 15 atoms' volume. So small a cell can't hold a shallow, hydrogen-like state. A state with no unpaired electron is spin-restricted. Each method has its own state of each charge, which is the lowest that it found, except that one with a spread carrier has to be 0.7 eV lower to count, and one with a carrier trapped elsewhere 0.5 eV. Charges that weren't tried can be lower, as the film itself can trap further carriers. A bond is any contact within 0.45 Å of the covalent radii's sum that no third atom bridges at over 80°. Formation energies have the Fermi level at the method's own valence edge, and exchange atoms with bcc Nb and Si. They leave out what the glass itself gained, where undoing the defect shows a gain. If the Nb held all the change, its formal valence would be the charge plus 4.", "charges_tried": ["+1", "0", "−1"], "sites": 6, "levels": [{"charges": "+1/0", "above_valence_edge_in_hse06_ev": {"mean": 4.22, "standard_deviation": 0.2, "sites": 6}, "below_conduction_edge_in_hse06_ev": {"mean": 3.28, "standard_deviation": 0.18, "sites": 6}, "above_valence_edge_by_site_in_hse06_ev": [4.4, 4.25, 4.23, 3.95, 4.02, 4.45], "above_valence_edge_in_r2scan_ev": {"mean": 3.42, "standard_deviation": 0.2, "sites": 6}}, {"charges": "0/−1", "above_valence_edge_in_hse06_ev": {"mean": 6.35, "standard_deviation": 0.14, "sites": 6}, "below_conduction_edge_in_hse06_ev": {"mean": 1.14, "standard_deviation": 0.14, "sites": 6}, "above_valence_edge_by_site_in_hse06_ev": [6.42, 6.37, 6.28, 6.47, 6.45, 6.1], "above_valence_edge_in_r2scan_ev": {"mean": 5.42, "standard_deviation": 0.17, "sites": 6}}], "vertical_levels": [{"from_charge": "+1", "to_charge": "0", "above_valence_edge_in_hse06_ev": {"mean": 5.61, "standard_deviation": 0.17, "sites": 6}, "below_conduction_edge_in_hse06_ev": {"mean": 1.88, "standard_deviation": 0.16, "sites": 6}, "above_valence_edge_by_site_in_hse06_ev": [5.7, 5.48, 5.66, 5.49, 5.47, 5.89]}, {"from_charge": "0", "to_charge": "+1", "above_valence_edge_in_hse06_ev": {"mean": 2.84, "standard_deviation": 0.23, "sites": 6}, "below_conduction_edge_in_hse06_ev": {"mean": 4.65, "standard_deviation": 0.19, "sites": 6}, "above_valence_edge_by_site_in_hse06_ev": [3.1, 3.05, 2.81, 2.58, 2.57, 2.92]}, {"from_charge": "0", "to_charge": "−1", "above_valence_edge_in_hse06_ev": {"mean": 7.76, "standard_deviation": 0.08, "sites": 6}, "below_conduction_edge_in_hse06_ev": {"mean": -0.27, "standard_deviation": 0.1, "sites": 6}, "above_valence_edge_by_site_in_hse06_ev": [7.68, 7.7, 7.83, 7.75, 7.73, 7.88], "notes_on_hse06": ["At all 6 sites it lies within the conduction band."]}, {"from_charge": "−1", "to_charge": "0", "above_valence_edge_in_hse06_ev": {"mean": 4.2, "standard_deviation": 1.47, "sites": 6}, "below_conduction_edge_in_hse06_ev": {"mean": 3.3, "standard_deviation": 1.46, "sites": 6}, "above_valence_edge_by_site_in_hse06_ev": [5.2, 4.89, 1.9, 5.18, 5.23, 2.77]}], "u_by_charge_in_hse06_ev": {"0": {"mean": 2.13, "standard_deviation": 0.31, "sites": 6}}, "states_in_hse06": [{"charge": "+1", "sites_where_it_is_the_lowest_of_the_charges_tried_somewhere_in_the_gap": 6, "sites_by_unpaired_electrons": {"0": 6}, "bonds_of_the_added_Nb": {"O": {"mean_number": 4.2, "mean_length_angstrom": 1.86}}, "formation_energy_in_r2scan_ev": {"mean": -1.07, "standard_deviation": 0.46, "sites": 6}}, {"charge": "0", "sites_by_where_its_carriers_lie": {"on or beside the defect": 6}, "sites_where_it_is_the_lowest_of_the_charges_tried_somewhere_in_the_gap": 6, "sites_by_unpaired_electrons": {"1": 6}, "sites_by_element_with_most_spin": {"Nb": 6}, "spin_on_the_added_Nb_where_the_state_has_unpaired_electrons": {"mean": 0.77, "standard_deviation": 0.01, "sites": 6}, "bonds_of_the_added_Nb": {"O": {"mean_number": 4.2, "mean_length_angstrom": 1.93}}, "formation_energy_in_r2scan_ev": {"mean": 2.35, "standard_deviation": 0.6, "sites": 6}}, {"charge": "−1", "sites_by_where_its_carriers_lie": {"on or beside the defect": 6}, "sites_where_it_is_the_lowest_of_the_charges_tried_somewhere_in_the_gap": 6, "sites_by_unpaired_electrons": {"2": 3, "0": 3}, "sites_by_element_with_most_spin": {"Nb": 3}, "spin_on_the_added_Nb_where_the_state_has_unpaired_electrons": {"mean": 1.56, "standard_deviation": 0.01, "sites": 3}, "bonds_of_the_added_Nb": {"O": {"mean_number": 4.2, "mean_length_angstrom": 1.98}, "Si": {"mean_number": 0.3, "mean_length_angstrom": 2.59}}, "formation_energy_in_r2scan_ev": {"mean": 7.77, "standard_deviation": 0.48, "sites": 6}}], "film": {"cells": 6, "atoms_in_a_cell": {"O": 72, "Si": 36}, "atoms_of_all_its_cells_by_number_of_bonds_in_r2scan": {"O": {"2": 432}, "Si": {"4": 216}}, "density_in_r2scan_rvv10_g_per_cm3": 2.26, "static_dielectric_constant_in_r2scan": 3.8, "electronic_dielectric_constant_in_r2scan": 2.14, "gap_in_hse06_ev": 7.49, "gap_in_r2scan_ev": 6.37, "cells_found_to_trap_one_hole_stably_with_nothing_added_in_hse06": "2 of 6", "cells_found_to_trap_one_electron_stably_with_nothing_added_in_hse06": "1 of 6"}, "notes_on_the_results": {"warnings": ["HSE06 often shares a hole between two O in silica, as at five of our six sites of Al there, where spin resonance finds it on one."]}, "run_times": ["a batch of r²SCAN relaxations in our DFT code, 76 runs (108 atoms): 15 to 733 s each on 16 vCPUs (AMD EPYC, Intel Xeon).", "a batch of r²SCAN single points in our DFT code, 6 runs (108 atoms): 9 to 12 s each on 16 vCPUs (AMD EPYC).", "a batch of HSE06 relaxations in our DFT code, 32 runs (108 atoms): 63 to 639 s each on 16 vCPUs (AMD EPYC).", "a batch of HSE06 single points in our DFT code, 12 runs (108 atoms): 28 to 830 s each on 16 vCPUs (AMD EPYC)."]}